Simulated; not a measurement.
{"reaction": "InBr3(py) → InBr3 + pyridine", "what": "Loss of py from tribromo(pyridine)indium as a neutral molecule, in the gas", "ligands": {"py": "pyridine"}, "about": "Each species is calculated as one uncharged molecule in vacuum, in its lowest form found, whatever its form in a real solid, liquid or vapour. Molecules are chosen to fill series, and some have never been made.", "series": ["Loss of py from MBr3(py) as a neutral molecule, in the gas", "Loss of L from InBr3L as a neutral molecule, in the gas", "Loss of py from In(py)Z3 as a neutral molecule, in the gas"], "method": {"program": "The DFT code, in Gaussian basis sets, with all electrons and scalar relativity (X2C).", "structures": "Shapes, conformers and spins were searched with the learned potential OrbMol-v2. The lowest few of each spin were then relaxed in PBE0-D3(BJ), which also gave the harmonic vibrations. That used x2c-TZVPPall on C and H, and the energies' basis on other atoms.", "energies": "Single points on those structures, each with a search for lower electronic states, in x2c-TZVPPall (quadruple zeta from K on) with added diffuse functions, and with no counterpoise correction. Open shells are unrestricted, and so is a singlet where that lowers it. Each species has the spin that is lowest in ωB97M-V, which is the main method. ωB97M(2) is a double hybrid.", "CCSD(T)": "On restricted Hartree–Fock orbitals, in x2c-TZVPPall, plus MP2's change on going to x2c-QZVPPall with added diffuse functions. Hf to Hg instead have cc-pwCVTZ-PP and cc-pwCVQZ-PP, with core potentials. The valence is correlated, with any shells just under it, and the rest is frozen. It isn't extrapolated to a complete basis.", "thermal_terms": "An ideal gas at 1 bar, of rigid rotors with PBE0-D3(BJ)'s unscaled harmonic vibrations. The entropy of modes under about 100 cm⁻¹ is damped by Grimme's formula. Only one conformer counts, so entropies and free energies of floppy molecules are rough. All the methods share these terms, and the spin–orbit shift.", "charges_and_bond_orders": "Intrinsic charges and spin populations come from the DFT code's own form of intrinsic atomic orbitals, and bond orders are Wiberg–Mayer indices in similar orbitals.", "spin_orbit_coupling": "Its shift is that of self-consistent two-component PBE0, in a triple-zeta basis with spin–orbit core potentials on heavy atoms. A light degenerate radical has its first-order lowering instead, and a free F, Cl or Br atom has its hydride's shift plus that lowering (an atom's from the DFT code's built-in PBE atom)."}, "check_against_measurements": "On 25 measured binding enthalpies of neutral ligands (mostly CO on transition metals, and amines and ethers on group 13), ωB97M-V is off by a mean of 13 kJ/mol (12%), and misses the marks that were set beforehand. Its changes between like molecules are 52% off, and 23 of the 27 clear ones have the right sign. The other methods' mean errors are PBE0-D3(BJ) 14% (a miss), r²SCAN-D4 17% (a miss), ωB97M(2) 27% (a miss), CCSD(T) 9.9% on 18. CCSD(T)'s leaves out 2 cases with a free Cu atom or opposed spins, withheld by a rule made after this check showed that such values can be far off.", "check_of_the_search": "Of 139 random reactions that were searched again, with 2.5 times the effort and other random starts, 0 of 263 species and 2 of 32 saddles came out over 4 kJ/mol lower. The largest fall in a barrier was 41 kJ/mol (13%). The reaction enthalpies moved by a mean of 0.1 kJ/mol (0.04%). That leaves out 1 whose repeat hadn't ended.", "products_less_reactants": {"enthalpy_at_298_K_kJ_per_mol": {"ωB97M-V": 127.3, "PBE0-D3(BJ)": 124.6, "r²SCAN-D4": 125.5, "ωB97M(2)": 132.0, "CCSD(T)": 131.4}, "agreement": "The 5 values agree on its sign. They span 7 kJ/mol, or 6% of ωB97M-V's.", "its_parts_kJ_per_mol": {"ωB97M-V electronic energy": 135.2, "spin–orbit shift": -0.6, "PBE0-D3(BJ) zero-point energy": -5.4, "heating to 298 K": -1.9}, "PBE0-D3(BJ)_entropy_at_298_K_J_per_mol_K": 159, "ωB97M-V_Gibbs_energy_at_1_bar_kJ_per_mol": {"298 K": 80, "500 K": 45, "700 K": 10}, "D3(BJ)_dispersion's_part_of_PBE0's_value_kJ_per_mol": 17.9}, "the_broken_bond_in_PBE0-D3(BJ)": {"ligand": "py", "distances_Å": {"In–N": 2.266}, "bond_order": 0.4, "relaxed_force_constant_N_per_m": 106, "ligand's_intrinsic_charge_e": 0.27, "ligand's_Bader_charge_e": 0.15, "electronic_energy_to_part_the_unrelaxed_fragments_kJ_per_mol": 152, "their_relaxation_afterwards_kJ_per_mol": {"the rest": -17, "the ligand": -2}}, "ceilings_on_the_rate": {"method": "A rough ceiling, as no path was searched: the equilibrium constant, times the rate at which the two products would rejoin if every collision of hard spheres 5 Å across did so, and at most kT/h. A barrier to rejoining, a change of spin or the need to line up makes the real rate lower, perhaps by powers of ten. It's the forward rate alone, in the high-pressure limit, so a small molecule at a reactor's pressure can be far slower, and a surface far faster. The rates aren't checked against measurements, and an error of 10 kJ/mol changes one 8-fold at 300 °C. The methods share their entropies, whose error can be tenfold too, and isn't in the spread.", "200 °C": {"log10_of_the_rate_per_s": {"ωB97M-V": 4.2, "PBE0-D3(BJ)": 4.5, "r²SCAN-D4": 4.4, "ωB97M(2)": 3.7, "CCSD(T)": 3.8}, "spread_across_methods_in_powers_of_ten": 0.8, "in_ωB97M-V": {"set_by": "the products' parting", "ΔH_kJ_per_mol": 125, "log10_of_the_prefactor_of_exp(−ΔH/RT)_per_s": 18.0}}, "300 °C": {"log10_of_the_rate_per_s": {"ωB97M-V": 6.7, "PBE0-D3(BJ)": 6.9, "r²SCAN-D4": 6.9, "ωB97M(2)": 6.3, "CCSD(T)": 6.3}, "spread_across_methods_in_powers_of_ten": 0.7, "in_ωB97M-V": {"set_by": "the products' parting", "ΔH_kJ_per_mol": 123, "log10_of_the_prefactor_of_exp(−ΔH/RT)_per_s": 17.9}}, "400 °C": {"log10_of_the_rate_per_s": {"ωB97M-V": 8.4, "PBE0-D3(BJ)": 8.6, "r²SCAN-D4": 8.6, "ωB97M(2)": 8.1, "CCSD(T)": 8.1}, "spread_across_methods_in_powers_of_ten": 0.6, "in_ωB97M-V": {"set_by": "the products' parting", "ΔH_kJ_per_mol": 122, "log10_of_the_prefactor_of_exp(−ΔH/RT)_per_s": 17.9}}}, "species": [{"species": "InBr3(py)", "name": "tribromo(pyridine)indium", "formula": "C5H5Br3InN", "spin": "singlet", "starts_relaxed": {"by the learned potential": 32, "by DFT, until clearly higher": 2}, "in_PBE0-D3(BJ)": {"bonds_to_the_centre": [{"ligand": "Br", "count": 3, "distances_Å": {"In–Br": 2.473}, "bond_order": 0.89, "relaxed_force_constant_N_per_m": 170, "ligand's_intrinsic_charge_e": -0.35}, {"ligand": "py", "count": 1, "distances_Å": {"In–N": 2.266}, "bond_order": 0.4, "relaxed_force_constant_N_per_m": 106, "ligand's_intrinsic_charge_e": 0.27}], "angles_degrees": {"Br–In–Br": [116, 117, 119], "Br–In–N": [99, 100, 101]}, "centre's_charge_e": {"intrinsic": 0.78, "Bader": 1.5}, "dipole_moment_D": 8.36, "highest_filled_level_eV": -7.84, "orbital_gap_eV": 5.4, "zero_point_energy_kJ_per_mol": 245.5, "entropy_at_298_K_J_per_mol_K": 487, "strongest_harmonic_infrared_bands_[cm⁻¹,km/mol]": [[264, 87], [716, 48], [1106, 30], [1499, 41], [1680, 41]], "atoms_Å": "In 0.000 0.000 0.000; Br -1.869 -1.401 0.813; Br -0.615 2.059 -1.232; Br 2.033 0.009 1.416; C 0.337 -1.039 -2.966; C 0.733 -1.835 -4.023; C 1.589 -2.895 -3.775; C 2.023 -3.123 -2.479; C 1.585 -2.283 -1.475; N 0.758 -1.265 -1.721; H -0.323 -0.190 -3.101; H 0.374 -1.620 -5.020; H 1.917 -3.537 -4.584; H 2.695 -3.937 -2.243; H 1.902 -2.406 -0.446"}}, {"species": "InBr3", "name": "indium tribromide", "formula": "Br3In", "spin": "singlet", "starts_relaxed": {"by the learned potential": 16, "by DFT, until clearly higher": 3}, "in_PBE0-D3(BJ)": {"bonds_to_the_centre": [{"ligand": "Br", "count": 3, "distances_Å": {"In–Br": 2.436}, "bond_order": 0.98, "relaxed_force_constant_N_per_m": 194, "ligand's_intrinsic_charge_e": -0.27}], "angles_degrees": {"Br–In–Br": [120]}, "centre's_charge_e": {"intrinsic": 0.81, "Bader": 1.43}, "dipole_moment_D": 0.01, "highest_filled_level_eV": -8.71, "orbital_gap_eV": 5.73, "zero_point_energy_kJ_per_mol": 5.9, "entropy_at_298_K_J_per_mol_K": 365, "strongest_harmonic_infrared_bands_[cm⁻¹,km/mol]": [[285, 93]], "atoms_Å": "In 0.000 0.000 0.000; Br 0.646 -1.495 -1.812; Br -0.033 2.409 -0.359; Br -0.618 -0.919 2.170"}}, {"species": "pyridine", "name": "pyridine", "formula": "C5H5N", "smiles": "c1ccncc1", "spin": "singlet"}], "run_times": ["search over shapes, conformers and spins, with the learned potential OrbMol-v2, 3 runs (4 to 15 atoms): 12 to 84 s each on 4 vCPUs (AMD EPYC).", "PBE0-D3(BJ) relaxations and vibrations, in the DFT code (15 atoms): 1,219 s on 8 vCPUs (AMD EPYC).", "single points in four functionals, with PBE0's charges and bond orders, in the DFT code (15 atoms): 249 s on 8 vCPUs (AMD EPYC).", "PBE0-D3(BJ) relaxations and vibrations, in the DFT code, 2 runs (4 to 11 atoms): 23 to 284 s each on 4 vCPUs (AMD EPYC).", "single points in four functionals, with PBE0's charges and bond orders, in the DFT code, 2 runs (4 to 11 atoms): 44 to 57 s each on 4 vCPUs (AMD EPYC).", "PBE0 single points without and with spin–orbit coupling, in the DFT code (15 atoms): 45 s on 8 vCPUs (AMD EPYC).", "CCSD(T) in a triple-zeta basis, and MP2 in a quadruple-zeta one, in the DFT code (15 atoms): 36 s on one H200.", "PBE0 single points without and with spin–orbit coupling, in the DFT code, 2 runs (4 to 11 atoms): 5 to 7 s each on 4 vCPUs (AMD EPYC).", "CCSD(T) in a triple-zeta basis, and MP2 in a quadruple-zeta one, in the DFT code, 2 runs (4 to 11 atoms): 17 to 29 s each on 16 vCPUs (AMD EPYC).", "PBE0-D3(BJ) single points of the two unrelaxed fragments, in the DFT code (4 atoms): 15 s on 8 vCPUs (AMD EPYC)."]}